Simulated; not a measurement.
{"formula": "W3Cr", "space_group": "Fm-3m", "property": "magnetic ground state among collinear orders", "method": {"name": "r²SCAN", "program": "dft", "known_error": "On metals of V to Ni other than oxides and halides in our tests, it told rightly whether a magnet has a net moment or is an antiferromagnet in 82 of 96, made strong magnets' net moments 14% too large on average, and gave moments to 13 of 22 that have no magnetic order. Its competing phases and elements may have used any of our builds. Put on one zero, their energies agreed within 0.13 meV per atom in nine of ten, but about one magnetic run in fifty ended in another state."}, "notes": ["The moments are spins alone, and a site's is that within a sphere whose radius is about 0.4 of its atom's shortest bond.", "A label such as W1 counts that element's sites, in the structure's order.", "The values with spin–orbit coupling rest on a further run, with no atom moved and the spins started along c. All the others leave it out.", "Moments that are too large can reverse the polarisation's sign, as they do in iron.", "r²SCAN puts the magnetic metals Cr, Fe and Co too low in energy beside many of their compounds, so one that has been made can seem unstable, most of all where that element is among its competing phases.", "In our tests r²SCAN made most magnetic metals' net moments too large, a few by over half. A weak moment can be several times too large, and even a large one may not be real."], "caution": "Some of these results are doubtful; see the notes after them.", "structure": {"cell": {"a": 6.199}, "sites": [["W", "4a", 0, 0, 0], ["W", "8c", 0.25, 0.25, 0.25], ["Cr", "4b", 0.5, 0.5, 0.5]], "relaxed_in": "r²SCAN", "starting_structure": "a calculated one from the Alexandria database"}, "values": {"magnetic_order": "ferromagnetic", "kind_of_order_is_decided_in_this_method": true, "net_moment_μB_per_formula_unit": 0.23, "magnetisation_T": 0.046, "site_moments_μB": {"W1": 0.09, "W2": -0.15, "Cr": 0.5}, "spin_polarisation_at_fermi_level_percent": -23, "with_spin_orbit": {"sizes_of_spin_moments_μB": {"Cr": 0.43}, "net_spin_moment_μB_per_formula_unit": 0.2}, "without_it_on_the_same_k_points": {"sizes_of_spin_moments_μB": {"Cr": 0.46}, "net_spin_moment_μB_per_formula_unit": 0.2}, "list_of_orders": [{"order": "parallel spins", "energy_meV_per_magnetic_atom": 0}, {"order": "no moments", "energy_meV_per_magnetic_atom": 13.5}]}, "ground_state": {"method": "r²SCAN", "program": "dft", "energy_above_hull_meV_per_atom": 123}, "notes_on_the_results": {"notes": ["By their coarse meshes of k-points, the list's energies can be several meV off.", "The polarisation is averaged over about 0.1 eV, and is negative since it favours the minority spin.", "DFT often gives a metal weak moments that the real one lacks, so this one's may not be real.", "This is the lowest state found from nine collinear starts. The list's distances and energies, per Cr, are from rougher runs with fewer k-points, on the structure relaxed from parallel spins. With the two compared states relaxed and with the full k-points, the best other state lies 8.4 meV per Cr higher."]}}